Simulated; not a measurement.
{"formula": "Sc2Ag4In3", "space_group": "P-3m1", "property": "relaxed structure and formation energy", "method": {"name": "r²SCAN", "program": "dft", "known_error": "On alloys and other crystals with few anions or none in our tests, it missed measured formation enthalpies by 0.05 eV per atom and volumes by 1.5% on average. Its competing phases and elements may have used any of our builds. Put on one zero, their energies agreed within 0.13 meV per atom in nine of ten, but about one magnetic run in fifty ended in another state."}, "notes": ["A learned potential took the relaxation's first steps, and DFT finished it. No distortion of lower symmetry was looked for, except any that an order of spins or orbitals brings, so the crystal may be unstable against one.", "The hull is built from a list of measured and predicted phases of these elements, in the same method. Most of those were relaxed by a learned potential and then loosely by DFT, which in a few left the potential's cell as it was.", "In our tests the cohesive energies of 22 transition metals missed by 0.4 eV per atom on average, and a compound carries its elements' errors in proportion.", "The states at the Fermi level are averaged over about 0.1 eV.", "A label such as Ag1 counts that element's sites, in the structure's order.", "The formation energy is relative to hcp Sc (ferromagnetic in r²SCAN, unlike the real metal; the moments lower that metal by about 40 meV per Sc atom), fcc Ag and tetragonal In.", "Our list of phases has no other structure of this formula, so none was compared."], "structure": {"cell": {"a": 4.821, "c": 8.886}, "sites": [["Sc", "2d", "1/3", "2/3", 0.2153], ["Ag", "2c", 0, 0, 0.3284], ["Ag", "2d", "1/3", "2/3", 0.8935], ["In", "1a", 0, 0, 0], ["In", "2d", "1/3", "2/3", 0.5712]], "relaxed_in": "r²SCAN", "before_relaxation": {"source": "a calculated one from the Alexandria database", "space_group": "P-3m1", "cell": {"a": 4.847, "c": 9.013}, "sites": [["Sc", "2d", "1/3", "2/3", 0.2157], ["Ag", "2c", 0, 0, 0.3267], ["Ag", "2d", "1/3", "2/3", 0.8948], ["In", "1a", 0, 0, 0], ["In", "2d", "1/3", "2/3", 0.5719]]}}, "values": {"formation_energy_eV_per_atom": -0.259, "energy_above_hull_meV_per_atom": 63, "cohesive_energy_eV_per_atom": 3.23, "band_gap_eV": 0.0, "states_at_fermi_level_per_eV_per_atom": 0.4, "unenhanced_sommerfeld_coefficient_mJ_per_K2_per_mol_of_atoms": 0.95, "density_g_per_cm3": 8.04, "volume_Å3_per_atom": 19.87, "magnetic_order": "none", "dimensions_of_bonding": 3, "is_polar": false, "nearest_neighbours_Å": {"Ag–In": 2.86, "Sc–Ag": 2.86}, "neighbours": {"Sc": "7 Ag (1 at 2.86, 3 at 2.95 and 3 at 2.96 Å) and 7 In (1 at 3.16, 3 at 3.37 and 3 at 3.38 Å)", "Ag1": "4 In at 2.92 Å, 3 Sc at 2.96 Å and 4 Ag (1 at 3.05 and 3 at 3.41 Å)", "Ag2": "4 Sc (1 at 2.86 and 3 at 2.95 Å), 4 In (1 at 2.86 and 3 at 2.94 Å) and 6 Ag (3 at 3.37 and 3 at 3.41 Å)", "In1": "8 Ag (2 at 2.92 and 6 at 2.94 Å) and 6 Sc at 3.38 Å", "In2": "4 Ag (1 at 2.86 and 3 at 2.92 Å), 3 In at 3.06 Å and 4 Sc (1 at 3.16 and 3 at 3.37 Å)"}, "lowest_mixture_of_other_formulas": [{"formula": "ScAg2In", "space_group": "Fm-3m", "share_of_atoms": 0.63, "formation_energy_eV_per_atom": -0.337, "structure_is_from": "the Materials Project"}, {"formula": "Sc2AgIn5", "space_group": "Pbam", "share_of_atoms": 0.259, "formation_energy_eV_per_atom": -0.409, "structure_is_by_analogy": true}, {"formula": "Ag7In", "space_group": "Fm-3m", "share_of_atoms": 0.111, "formation_energy_eV_per_atom": -0.032, "structure_is_from": "Alexandria"}], "energy_above_that_mixture_meV_per_atom": 63}, "notes_on_the_results": {"notes": ["No lower state came from starting with parallel or opposed spins."]}, "run_times": {"relaxation_and_ground_state": ["The learned potential PET-MAD, first guess at the structure, which DFT may not use (9 atoms): 10 s on 4 vCPUs (AMD EPYC).", "r²SCAN single point, 8 runs (9 atoms): from 10 s (75 k-points, spin-polarised) to 23 s (243 k-points, spin-polarised, light settings) on 4 vCPUs (AMD EPYC), summing to 2.1 min.", "r²SCAN single point, 4 runs (18 atoms, 128 k-points, spin-polarised, light settings): 12 to 21 s each on 16 vCPUs (AMD EPYC), summing to 67 s.", "r²SCAN relaxation (9 atoms, 243 k-points, 4 steps): 9 s on 16 vCPUs (AMD EPYC).", "r²SCAN single point with band energies (9 atoms, 320 k-points, bands at 161 k-points): 11 s on 16 vCPUs (AMD EPYC).", "Together these used 32 vCPU-minutes."]}}